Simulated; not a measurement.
{"film": "amorphous In₂O₃", "defect": "one added H", "series": "Added H atoms in amorphous In₂O₃, from site to site", "method": "Plane-wave PAW DFT in our DFT code, at the one k-point (¼, ¼, ¼) and at the film's own fixed lattice. r²SCAN found the structures, with the middle of a smooth cutoff at 330 eV in the searches and then at 540 eV. HSE06, DD-PBE0 and HISS are single points at those structures, at 510 eV. DD-PBE0 has 1/ε∞ = 0.243 of exact exchange, by the film's calculated ε∞, and HISS is a double range-separated hybrid. An even number of electrons was relaxed without spin, and then tested for a lower magnetic state in r²SCAN, but in the hybrids only at saddles with a narrow gap. \"HSE06, relaxed\" is no single point, but has each structure converged again in HSE06. At each charge DFT relaxed starting structures about the site, and for a full shell that stayed there a learned potential proposed more. The lowest form at the site was taken, which needn't be the lowest in the cell. Where hops were searched, it then settled, step by step, into any lower minimum that it reaches with its electrons kept, either over less than 0.2 eV or, if that minimum is no hop away, by a way no higher than its lowest hop. Values are for the settled form unless they say otherwise. H was searched throughout one sphere, of radius 3.5 Å about an O, so its forms lie at different places. At +1 it's a hydroxyl. At −1 it was searched as H⁻ on metal, and separately as a hydroxyl beside two electrons that metals trap within 4.2 Å of the H, and a level takes the lower of those in each method unless it says otherwise. That second search mostly began by drawing two metals together as the O between them made way. It had no learned potential, hops or settling, so how fast its form arises is unknown, and charge 0 wasn't started from it. A hop moves an O or H by over 1.5 Å to another site, or changes what an H is bonded to. It keeps any trapped electrons at every minimum and saddle on its way, and in r²SCAN has a barrier back of at least 0.15 eV. Its barrier is r²SCAN's highest saddle over the start, with no zero-point energy or correction for images. Where it has several, those within 0.1 eV of that one were tested too, and some lower ones, as where its prefactor is large. Its rate adds the waiting time over any of them that lengthens the wait by a quarter or more in some method. An untested one may still be the slowest. A rate is along that one way, and counts no time in any minimum but the start. A hop's end may fall further. A single hop may be undone, so these aren't the activation energies of diffusion. Climbing-image nudged elastic bands (NEBs) ran towards the likeliest neighbouring minima. A saddle was sought at each hump, and any that converged was relaxed down both sides, until saddles, or NEBs with no hump, joined the two ends, or a few rounds had run. The lowest hops found are given, with each sort of end in turn. Rates are from harmonic transition-state theory with quantum modes and no thermal expansion, times Skodje and Truhlar's tunnelling factor for a parabolic barrier. A prefactor is one saddle's rate divided by exp(−barrier/kT), so it includes the zero-point energy, which the barrier leaves out. Every method's rate has r²SCAN's prefactor, in which any other mode within 15 cm⁻¹ of zero counts as 15. The modes are the whole cell's, at the lower cutoff. Structures and charges are r²SCAN's. In, Ga and Zn count as bonded to O within 2.65, 2.35 and 2.5 Å, and to H within 2.45, 2.2 and 2.25. A bond to O is broken or made if it passes that by 0.15 Å on both sides. Coordinates are in Å from the O, the vacant site, the H or the middle of two H.", "film's_making": "The film is modelled by 7 cubic, periodic and stoichiometric cells of 180 atoms, with no surface and no hydrogen of their own. A learned potential cooled each from a melt, at 30 K/ps from 1,900 to 700 K, at no pressure. Most compositions were cooled more slowly, but those like this one then tend to crystallise. 5 more of this film's cells were dropped for beginning to crystallise. r²SCAN relaxed the cells to zero pressure, though a cube keeps a shear stress of about 1 GPa, and aged them: it put a vacancy (neutral, and +2) or a proton at each O, or a hydride beside each metal atom, relaxed, undid that and relaxed again, and kept any form that was over 0.04 eV lower with no O–O or metal–metal bond. A wider search can still find lower ones. A sputtered or ALD film isn't made so, and its structure may differ.", "known_errors": "At 34 sites r²SCAN's search was repeated with twice the effort and another seed. Of their 50 lowest barriers, 37 stayed within 0.05 eV. The rest moved by a median of 24%, and three several-fold, mostly as the defect began in another form. At the full cutoff and with opposite finite differences, 12 hops' r²SCAN prefactors moved by 0.08 of a decade (root mean square; 20%), but the harmonic approximation itself wasn't tested. Converged again in cells eight times as large, in r²SCAN at the lower cutoff, 61 barriers moved by 0.10 eV (root mean square; 12% of their mean), and most where the defect rearranges the film widely. Nine more had saddles whose filled level lay over r²SCAN's conduction edge or within 0.3 eV of it, and at least four of those ionised. Even with their electrons kept at the defect, the nine fell by 25% on average (17% in HSE06 at those structures), and two by over 75%. At the same structures, 31 r²SCAN barriers differed in VASP by 0.05 eV (root mean square; 6%). Against the RPA at the same structures, 36 barriers of defects with H were on average 12% lower in r²SCAN, and 7 to 8% in HSE06 and DD-PBE0, while HISS's scattered by 12%. For 24 of bare vacancies, the root mean square difference was 5% in HSE06 and DD-PBE0, 10% in r²SCAN and 14% in HISS. ", "lab_check": "We found no measurement of single hops in a film, or of H⁻'s, so only H⁺'s long-range diffusion was tested. For H⁺ in crystalline In₂O₃, HSE06's diffusivity at 450 °C was 6 times the measured one, within our bar of 30 times, but its activation energy was 44% (0.21 eV) too high, which misses our bar of 25%. In amorphous InGaZnO₄, HSE06's diffusivity (a geometric mean of eight cells) was off from four measured ones by a factor of 12 (from the logarithms' root mean square), within the bar of 30, being about 12 times too low at 100 °C and 19 times too high at 400. Its activation energy was 54% (0.44 eV) over the slope through those four, which misses the bar of 25%, and the other methods' were 46 to 68% over. The search was widened after the first comparison, in which HSE06 had a factor of 14 and 61%. The four are from one study, by way of a later paper's figure, of films rich in H whose ratio we took to be 1:1:1, and don't lie on one line: deuterium's slope up to 200 °C is 0.89 eV, and H's from 300 °C is 1.29. In crystalline ZnO, where we set no bar as measured slopes disagree, HSE06's diffusivity at 300 °C was about 85 times two measured ones, which traps may lower. Models of films' anneals and transistors' drift that were built on like calculations have missed their tests against measurements.", "cell": {"atoms": "In72 O108", "side_Å": 13.55, "film's_density_g/cm³": 6.77}, "site": "cell 2, site 161, an O that was chosen at random, apart from its cell's others", "charges": [{"charge": "+1", "start": {"hydrogen_is": "a hydroxyl", "hydrogen": [{"nearest_O_Å": 0.978, "next_O_Å": 2.22, "between_those_O_Å": 3.18, "nearest_O's_metals": "In at 2.27 Å (6 O), In at 2.33 Å (6 O)", "Bader_charge_e": 0.58}]}, "search": "15 relaxations at neighbouring places, 24 NEBs and 22 saddles", "hops": [{"hop": "the proton moves to another O", "saddles_on_the_way": 2, "H_moves_Å": [0.88], "film's_change": {"furthest_move": "In by 0.98 Å", "move_over_0.5_Å": "1 In and 1 O", "bonds_broken": "2 In–O", "bonds_made": "3 In–O"}, "saddle": {"its_unstable_mode_moves_most": "H", "hydrogen": [{"nearest_O_Å": 1.206, "next_O_Å": 1.26, "between_those_O_Å": 2.46, "nearest_O's_metals": "In at 2.04 Å (4 O), In at 2.15 Å (5 O)", "Bader_charge_e": 0.62}], "atoms_within_3.5_Å_of_the_moving_H_xyz": "H 0.00 0.00 0.00; O -0.49 0.20 -1.08; O 0.64 -0.09 1.08; In -0.91 -0.39 2.58; O 2.11 0.29 -1.92; In 2.73 0.91 0.05; In 0.46 1.63 -2.37; In -1.60 -1.12 -2.18; O -2.54 -0.66 1.37; In 1.67 -2.00 1.52; O 0.79 -2.92 -0.25; In 1.77 -1.80 -1.72; O 1.47 2.87 -0.07; O 3.21 -1.26 0.14", "imaginary_wavenumber_cm⁻¹": 916}, "end": {"hydrogen_is": "a hydroxyl", "hydrogen": [{"nearest_O_Å": 0.993, "next_O_Å": 1.83, "between_those_O_Å": 2.81, "nearest_O's_metals": "In at 2.07 Å (4 O), In at 2.18 Å (5 O)", "Bader_charge_e": 0.62}]}, "end_over_the_start_eV": {"r²SCAN": 0.29, "HSE06": 0.31, "DD-PBE0": 0.31, "HISS": 0.35, "HSE06, relaxed": 0.32}, "barrier_eV": {"r²SCAN": 0.45, "HSE06": 0.5, "DD-PBE0": 0.49, "HISS": 0.62, "HSE06, relaxed": 0.5}, "barrier's_range_across_methods": {"eV": 0.17, "percent_of_their_mean": 34}, "zero-point_change_eV": -0.14, "rates": {"100 °C": {"prefactor_THz": 120.0, "log10_of_the_rate_per_second": {"r²SCAN": 8.0, "HSE06": 7.4, "DD-PBE0": 7.4, "HISS": 5.7, "HSE06, relaxed": 7.3}, "range_in_decades": 2.3, "H's_rate_over_D's": 3.1}, "250 °C": {"prefactor_THz": 38.0, "log10_of_the_rate_per_second": {"r²SCAN": 9.3, "HSE06": 8.8, "DD-PBE0": 8.8, "HISS": 7.6, "HSE06, relaxed": 8.8}, "range_in_decades": 1.7, "H's_rate_over_D's": 2.5}, "400 °C": {"prefactor_THz": 21.0, "log10_of_the_rate_per_second": {"r²SCAN": 10.0, "HSE06": 9.6, "DD-PBE0": 9.6, "HISS": 8.7, "HSE06, relaxed": 9.6}, "range_in_decades": 1.3, "H's_rate_over_D's": 2.1}}}, {"hop": "the proton moves to another O", "saddles_on_the_way": 2, "H_moves_Å": [3.52], "film's_change": {"furthest_move": "O by 0.43 Å", "bonds_broken": "1 In–O"}, "saddle": {"its_unstable_mode_moves_most": "H", "hydrogen": [{"nearest_O_Å": 1.137, "next_O_Å": 1.35, "between_those_O_Å": 2.41, "nearest_O's_metals": "In at 2.15 Å (5 O), In at 2.16 Å (6 O), In at 2.18 Å (5 O)", "Bader_charge_e": 0.61}], "atoms_within_3.5_Å_of_the_moving_H_xyz": "H 0.00 0.00 0.00; O 0.88 0.71 -0.08; O -1.07 -0.61 -0.56; In 0.57 0.28 -2.18; In -0.33 2.49 0.01; In -0.32 -2.64 -0.64; O 1.19 -1.81 -2.00; In 2.69 0.77 1.12; O 0.51 -2.73 1.26; O -0.71 2.30 1.99; O -0.54 2.27 -2.12; In -2.98 -1.03 0.39; O 2.03 -0.54 2.60; O -2.05 -1.17 2.41", "imaginary_wavenumber_cm⁻¹": 743}, "end": {"hydrogen_is": "a hydroxyl", "hydrogen": [{"nearest_O_Å": 0.977, "next_O_Å": 2.21, "between_those_O_Å": 2.74, "nearest_O's_metals": "In at 2.21 Å (5 O), In at 2.23 Å (6 O), In at 2.24 Å (5 O)", "Bader_charge_e": 0.6}]}, "end_over_the_start_eV": {"r²SCAN": 0.42, "HSE06": 0.42, "DD-PBE0": 0.42, "HISS": 0.43, "HSE06, relaxed": 0.43}, "barrier_eV": {"r²SCAN": 0.62, "HSE06": 0.61, "DD-PBE0": 0.61, "HISS": 0.66, "HSE06, relaxed": 0.62}, "barrier's_range_across_methods": {"eV": 0.05, "percent_of_their_mean": 8}, "zero-point_change_eV": -0.1, "rates": {"100 °C": {"prefactor_THz": 55.0, "log10_of_the_rate_per_second": {"r²SCAN": 5.4, "HSE06": 5.5, "DD-PBE0": 5.5, "HISS": 4.8, "HSE06, relaxed": 5.4}, "range_in_decades": 0.7, "H's_rate_over_D's": 3.8}, "250 °C": {"prefactor_THz": 20.0, "log10_of_the_rate_per_second": {"r²SCAN": 7.4, "HSE06": 7.4, "DD-PBE0": 7.4, "HISS": 6.9, "HSE06, relaxed": 7.4}, "range_in_decades": 0.5, "H's_rate_over_D's": 2.6}, "400 °C": {"prefactor_THz": 12.0, "log10_of_the_rate_per_second": {"r²SCAN": 8.5, "HSE06": 8.5, "DD-PBE0": 8.5, "HISS": 8.1, "HSE06, relaxed": 8.4}, "range_in_decades": 0.4, "H's_rate_over_D's": 2.2}}}, {"hop": "the proton moves to another O", "saddles_on_the_way": 2, "H_moves_Å": [3.65], "film's_change": {"furthest_move": "O by 0.73 Å", "move_over_0.5_Å": "3 O", "bonds_broken": "3 In–O", "bonds_made": "2 In–O"}, "saddle": {"its_unstable_mode_moves_most": "H", "hydrogen": [{"nearest_O_Å": 1.17, "next_O_Å": 1.34, "between_those_O_Å": 2.43, "nearest_O's_metals": "In at 2.12 Å (6 O), In at 2.15 Å (5 O), In at 2.33 Å (6 O)", "Bader_charge_e": 0.6}], "atoms_within_3.5_Å_of_the_moving_H_xyz": "H 0.00 0.00 0.00; O -0.44 -0.22 1.06; O -0.11 0.08 -1.33; In -2.13 -0.34 -0.55; In 0.70 -1.92 -1.56; O 1.56 -2.19 0.32; In -0.81 1.61 2.08; In 0.10 -2.17 1.77; O -1.50 -2.43 -0.80; O -2.46 1.61 0.59; O 2.29 1.75 -1.22; O 0.42 3.06 1.09; In 0.82 3.15 -0.89; O 3.05 0.16 1.67", "imaginary_wavenumber_cm⁻¹": 992}, "end": {"hydrogen_is": "a hydroxyl", "hydrogen": [{"nearest_O_Å": 0.977, "next_O_Å": 2.26, "between_those_O_Å": 2.77, "nearest_O's_metals": "In at 2.16 Å (6 O), In at 2.21 Å (5 O), In at 2.39 Å (6 O)", "Bader_charge_e": 0.61}]}, "end_over_the_start_eV": {"r²SCAN": 0.72, "HSE06": 0.68, "DD-PBE0": 0.68, "HISS": 0.64, "HSE06, relaxed": 0.68}, "barrier_eV": {"r²SCAN": 1.08, "HSE06": 1.08, "DD-PBE0": 1.08, "HISS": 1.15, "HSE06, relaxed": 1.08}, "barrier's_range_across_methods": {"eV": 0.07, "percent_of_their_mean": 7}, "zero-point_change_eV": -0.1, "rates": {"100 °C": {"prefactor_THz": 120.0, "log10_of_the_rate_per_second": {"r²SCAN": -0.5, "HSE06": -0.5, "DD-PBE0": -0.6, "HISS": -1.5, "HSE06, relaxed": -0.5}, "range_in_decades": 1.0, "H's_rate_over_D's": 4.9}, "250 °C": {"prefactor_THz": 34.0, "log10_of_the_rate_per_second": {"r²SCAN": 3.2, "HSE06": 3.1, "DD-PBE0": 3.1, "HISS": 2.5, "HSE06, relaxed": 3.1}, "range_in_decades": 0.7, "H's_rate_over_D's": 3.0}, "400 °C": {"prefactor_THz": 18.0, "log10_of_the_rate_per_second": {"r²SCAN": 5.2, "HSE06": 5.2, "DD-PBE0": 5.1, "HISS": 4.7, "HSE06, relaxed": 5.2}, "range_in_decades": 0.5, "H's_rate_over_D's": 2.4}}}]}, {"charge": "−1", "start": {"hydrogen_is": "H on metal", "hydrogen": [{"nearest_O_Å": 2.602, "its_metals": "In at 1.89 Å (5 O), In at 2.04 Å (5 O)", "Bader_charge_e": -0.46}]}, "search": "22 relaxations at neighbouring places, 13 NEBs and 14 saddles", "ionising": "It can give electrons to the conduction band, as it becomes a hydroxyl. In r²SCAN the lowest such way found has its top 0.64 eV over the start. That is only an upper bound, and has no rate, since the band lies well over its true edge at this k-point. That way is lower than any hop that was found at this charge, so in r²SCAN it would probably ionise first.", "hops": [{"hop": "H moves among the metals", "saddles_on_the_way": 2, "H_moves_Å": [2.7], "film's_change": {"furthest_move": "O by 2.25 Å", "move_over_0.5_Å": "1 O and 1 In", "bonds_broken": "2 In–O", "bonds_made": "3 In–O"}, "saddle": {"its_unstable_mode_moves_most": "O", "hydrogen": [{"nearest_O_Å": 2.357, "its_metals": "In at 1.92 Å (4 O), In at 1.98 Å (4 O)", "Bader_charge_e": -0.38}], "moving_O's_metals": "In at 2.07 Å (4 O), In at 2.15 Å (5 O), In at 2.16 Å (4 O)", "atoms_within_3.5_Å_of_the_moving_O_xyz": "O 0.00 0.00 0.00; In -0.88 1.48 1.16; In -0.70 -1.98 -0.46; In 2.05 0.69 -0.12; H 1.03 1.75 1.21; O 1.34 -2.30 -0.12; O -1.39 -1.14 -2.26; O 2.00 -0.11 -2.18; O -2.59 1.50 -0.17; O -1.93 -2.06 1.20; O -1.73 0.52 2.81; In 0.19 -0.31 -3.34; In -0.92 -1.56 2.92", "imaginary_wavenumber_cm⁻¹": 85}, "end": {"hydrogen_is": "H on metal", "hydrogen": [{"nearest_O_Å": 2.435, "its_metals": "In at 1.83 Å (5 O), In at 2.12 Å (5 O)", "Bader_charge_e": -0.38}]}, "end_over_the_start_eV": {"r²SCAN": 0.08, "HSE06": -0.01, "DD-PBE0": 0.0, "HISS": -0.13, "HSE06, relaxed": -0.02}, "barrier_eV": {"r²SCAN": 0.81, "HSE06": 0.76, "DD-PBE0": 0.76, "HISS": 0.76, "HSE06, relaxed": 0.74}, "barrier's_range_across_methods": {"eV": 0.08, "percent_of_their_mean": 10}, "zero-point_change_eV": 0.01, "rates": {"100 °C": {"prefactor_THz": 4.9, "log10_of_the_rate_per_second": {"r²SCAN": 1.7, "HSE06": 2.4, "DD-PBE0": 2.4, "HISS": 2.4, "HSE06, relaxed": 2.7}, "range_in_decades": 1.0, "H's_rate_over_D's": 1.1}, "250 °C": {"prefactor_THz": 5.3, "log10_of_the_rate_per_second": {"r²SCAN": 4.9, "HSE06": 5.4, "DD-PBE0": 5.4, "HISS": 5.4, "HSE06, relaxed": 5.6}, "range_in_decades": 0.7, "H's_rate_over_D's": 1.0}, "400 °C": {"prefactor_THz": 5.5, "log10_of_the_rate_per_second": {"r²SCAN": 6.6, "HSE06": 7.1, "DD-PBE0": 7.0, "HISS": 7.0, "HSE06, relaxed": 7.2}, "range_in_decades": 0.6, "H's_rate_over_D's": 1.0}}}, {"hop": "H moves among the metals", "saddles_on_the_way": 2, "H_moves_Å": [5.0], "film's_change": {"furthest_move": "O by 1.46 Å", "move_over_0.5_Å": "4 O and 1 In", "bonds_broken": "3 In–O", "bonds_made": "3 In–O"}, "saddle": {"its_unstable_mode_moves_most": "H", "hydrogen": [{"nearest_O_Å": 2.308, "its_metals": "In at 2.08 Å (5 O), In at 2.35 Å (5 O), In at 2.40 Å (5 O), In at 2.44 Å (5 O)", "Bader_charge_e": -0.47}], "atoms_within_3.5_Å_of_the_moving_H_xyz": "H 0.00 0.00 0.00; In -0.32 1.67 -1.20; O 1.56 -1.66 0.37; In 2.18 0.59 0.64; In 0.43 -1.76 -1.57; O -0.58 -0.08 -2.33; In 0.21 -1.40 1.98; O 0.88 0.62 2.31; O -1.75 1.85 0.32; O 1.78 1.57 -1.12; O -1.74 -0.66 1.96; In -0.57 2.13 1.99; In -3.22 0.33 0.61; O 2.24 -1.09 -2.45", "imaginary_wavenumber_cm⁻¹": 200}, "end": {"hydrogen_is": "H on metal", "hydrogen": [{"nearest_O_Å": 2.476, "its_metals": "In at 1.86 Å (5 O), In at 2.11 Å (5 O)", "Bader_charge_e": -0.43}]}, "end_over_the_start_eV": {"r²SCAN": 0.11, "HSE06": -0.03, "DD-PBE0": -0.03, "HISS": -0.2, "HSE06, relaxed": -0.02}, "barrier_eV": {"r²SCAN": 0.96, "HSE06": 0.9, "DD-PBE0": 0.91, "HISS": 0.95, "HSE06, relaxed": 0.89}, "barrier's_range_across_methods": {"eV": 0.06, "percent_of_their_mean": 7}, "zero-point_change_eV": -0.03, "other_saddles_that_slow_it": [{"over_r²SCAN's_highest_eV": {"r²SCAN": -0.08, "HSE06": -0.08, "DD-PBE0": -0.08, "HISS": -0.13}, "imaginary_wavenumber_cm⁻¹": 75, "zero-point_change_eV": 0.01, "prefactor_THz": {"100 °C": 15.0, "250 °C": 19.0, "400 °C": 21.0}}], "rates": {"100 °C": {"prefactor_THz": 54.0, "log10_of_the_rate_per_second": {"r²SCAN": 0.7, "HSE06": 1.4, "DD-PBE0": 1.4, "HISS": 0.9, "HSE06, relaxed": 1.5}, "range_in_decades": 0.8, "H's_rate_over_D's": 1.3}, "250 °C": {"prefactor_THz": 47.0, "log10_of_the_rate_per_second": {"r²SCAN": 4.3, "HSE06": 4.8, "DD-PBE0": 4.8, "HISS": 4.5, "HSE06, relaxed": 4.9}, "range_in_decades": 0.6, "H's_rate_over_D's": 1.2}, "400 °C": {"prefactor_THz": 44.0, "log10_of_the_rate_per_second": {"r²SCAN": 6.3, "HSE06": 6.7, "DD-PBE0": 6.7, "HISS": 6.4, "HSE06, relaxed": 6.8}, "range_in_decades": 0.5, "H's_rate_over_D's": 1.1}}, "notes": ["Its rates, and H's over D's (in r²SCAN), count the other saddle given too, while the barrier and the prefactor beside them are those of r²SCAN's highest alone. A height over it is from single points at both saddles, as the search left them, with spin tested only at a narrow gap. Relaxed HSE06 takes HSE06's."]}]}], "note_on_the_runs": "A run of rough relaxations has up to four, with the time of all and the steps of the longest.", "run_times": ["rough r²SCAN relaxations of a search, in our DFT code, 10 runs (181 atoms): 177 to 697 s each on 8 vCPUs (AMD EPYC).", "rough r²SCAN bands, with their saddles and descents, in our DFT code, 37 runs (181 atoms): 216 to 2,880 s each on 8 vCPUs (AMD EPYC).", "r²SCAN saddle search and single point, in our DFT code, 6 runs (181 atoms): 327 to 755 s each on 8 vCPUs (AMD EPYC).", "single points in HSE06, DD-PBE0, HISS, with the search for lower states, in our DFT code, 10 runs (181 atoms): 39 to 61 s each on one H200.", "HSE06 saddle search and single point, in our DFT code, 5 runs (181 atoms): 32 to 40 s each on one H200.", "r²SCAN relaxation and single point, in our DFT code, 5 runs (181 atoms): 269 to 379 s each on 8 vCPUs (AMD EPYC).", "HSE06 relaxation and single point, in our DFT code, 5 runs (181 atoms): 20 to 32 s each on one H200.", "the whole cell's rough r²SCAN force constants, by finite differences, in our DFT code, 7 runs (181 atoms): 229 to 296 s each on one H200.", "the whole cell's rough r²SCAN force constants, by finite differences, in our DFT code (181 atoms): 210 s on one H100.", "single points in r²SCAN, HSE06, DD-PBE0, HISS, with the search for lower states, in our DFT code, 2 runs (181 atoms): 42 to 56 s each on one H100."]}